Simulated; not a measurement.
{"defect": "a regular O atom, as a place where a carrier may trap itself", "place": "4.2 Å into the amorphous HfO₂ from interface 1, amorphous InGa₃Zn₂O₈ under amorphous HfO₂", "stack": "amorphous HfO₂ on amorphous InGa₃Zn₂O₈", "series": ["regular sites of one stack as traps, in a stack of amorphous HfO₂ on amorphous InGa₃Zn₂O₈"], "model": "The clean cell has 260 atoms and is 11.0 × 11.0 Å in the plane. It repeats 14 Å of amorphous InGa₃Zn₂O₈ and 12 Å of amorphous HfO₂, with no vacuum. The periodic stack has 14 Å of amorphous InGa₃Zn₂O₈ and 12 Å of amorphous HfO₂, with two abrupt interfaces and no hydrogen. Both glasses were melted and quenched together, with walls to keep their cations from mixing, on the learned potential NEP89, and then annealed on the learned potential PET-MAD, while a restraint kept the layers from polarising along the normal. This one was chosen from 8 that r²SCAN relaxed, by their energies, gaps, built-in fields and odd coordinations. It was quenched as InGaZnO₄, and Ga then replaced half of the In, evenly in depth and on the sites with fewer neighbours. r²SCAN aged it by keeping whichever of 601 local disturbances lowered it, and relaxed its atoms and its period at a fixed area. The glass rearranged on that replacement, with atoms moving by up to 2.3 Å, so a site may have other neighbours than in the InGaZnO₄ stack. It is one model of many possible local structures.", "method": "Plane-wave PAW DFT in our DFT code, with waves that fade out about a cutoff of 510 eV and end at 561, the one k-point (¼, ¼, ¼) and 0.01 eV of Gaussian smearing. The meta-GGA r²SCAN and the screened hybrid HSE06 each relaxed all the atoms, at a fixed lattice. The learned potential PET-MAD, which knows no charge, relaxed 42 starts near this site and proposed 8 forms. Rough neutral single points, and then the relaxed states' orbitals, suggested which charges could be stable with the Fermi level between about 0.3 and 4.5 eV on HSE06's scale below. No charge past ±4 was tried, nor past ±2 in a cell that differs from the clean one only by an O atom or an added H. r²SCAN relaxed the likeliest forms, and some that were built by rule, with the charge +2, +1 or 0. In each charge that it held, it also relaxed any new form among the lowest two that another learned potential found from those forms and 32 or more distortions. That search had two rounds, whose starts and forms are counted together, repeats included. The second had more and other distortions, and handed up to twice as many forms to r²SCAN. HSE06 relaxed the lowest of them and further starts, with the charge +2, +1 or 0. Each charge's lowest state was then solved again, in every functional, with a free spin and a search for lower electronic states. A charge counts only if it stays at the defect. Its periodic images are removed by this study's own solution of Komsa and Pasquarello's model, with a Gaussian charge and a fitted dipole between layers of calculated permittivity, lined up at the far atoms. As a check, HSE06 relaxed each state again in a cell of twice the area, without that search. A layer's band edges are calculated apart, in the same functional on a k-mesh, and lined up by the potential at its inner atoms. They are the bulk material's, and lack a thin layer's confinement, though a monolayer's are those of the lone sheet. A crystal's have r²SCAN's shift from spin–orbit coupling, which nothing else has, and a glass's lie in the tails of its bands. No energy has vibrations or temperature.", "known_errors": "Against 10 measured levels of dangling bonds at Si and SiC under SiO₂, HSE06 was 0.58 eV off on average (28% of the gap). That failed our check, as it did no better between like cases than predicting no change. On Si its +1/0 levels were on average 0.31 eV too low (28%), and its 0/−1 levels 0.13 eV too high (12%). On SiC those of a C adatom over a second-layer C, which may not be the measured centre, were 2.01 eV too high (62%). Against 46 measured levels of main-group defects in bulk crystals, placed in the middle of such stacks' channels, HSE06 gave a value for 43, and was 0.13 eV off on average (7% of the gap). That missed our marks, but beat predicting no change between like cases. Against 24 measured levels of transition metals placed likewise, HSE06 was 0.18 eV off on average (13% of the gap). That passed our check. Against 9 measured levels in insulators, which are less surely assigned, HSE06 gave a value for 7, and was 0.54 eV off on average (8% of the insulator's calculated gap), mostly too low. That missed our marks, but beat predicting no change between like cases. Against 36 measured valence offsets at insulators, HSE06 was 0.73 eV off on average (36% of their size), mostly too low. That missed our marks, but beat predicting no change between like cases. HSE06's isotropic hyperfine couplings were a median of 22% from 9 measured ones. That missed our marks, but beat predicting no change between like cases. A 4×4 k-mesh moved r²SCAN's formation energies of seven defects by up to 0.03 eV (about 1%) in a stack on Si that is 12 Å wide, and a Si vacancy's by 0.18 eV (about 5%) in one of 11 Å. The search for forms had one round unless the method says two, and it can miss a lower one, above all in a glass. After one round, a harder search put some charge over 0.1 eV lower in r²SCAN in 18 of 70 random defects, by 0.55 eV on average (19% of those formation energies) and up to 1.3. After two, a third round did so in 8 of 50 others, by 0.47 eV on average (23% of those formation energies) and up to 1.0. A state with fewer than two unpaired electrons had our DFT code's light search for lower electronic states, and its standard one lowered none of 180 such states. In 139 defects, VASP's r²SCAN levels on the same structures differed by 0.02 eV on average (0.8% of the first layer's HSE06 gap).", "notes": ["The clean stack has this site as it stands, so the formation energies are only those of charging or reshaping it.", "The defect may have further levels in its own layer's wider gap, since a charge whose orbital lies in the bands of amorphous InGa₃Zn₂O₈ can't be kept on it here.", "A level within about 1 eV of an edge of amorphous HfO₂ may be that of a carrier which the glass traps by itself, beside the defect.", "In HSE06 the valence band of amorphous HfO₂ reaches into the gap of amorphous InGa₃Zn₂O₈, to 0.53 eV, so a level or a Fermi level under that lies in that band.", "In the cell of twice the area, the stack rearranged far from the defect in charge +2, so that gives no check."], "conventions": "Edges, levels and orbitals count from each functional's own valence edge of amorphous InGa₃Zn₂O₈, where that layer comes nearest to the defect. A formation energy has the Fermi level there. Atoms keep their numbers in the clean stack. The near atoms' places count from the defect's centre, with z across the layers. Each is at its periodic image nearest that, so a bond may cross the cell's edge. An IAO charge is an atom's charge in our DFT code's intrinsic atomic orbitals. A distortion includes any shift of whole layers against each other, which so small a cell can exaggerate.", "the_site_in_the_clean_stack_in_HSE06": {"atoms": [{"atom": "O214", "bonds_angstrom": ["Hf 1.939", "Hf 2.063", "Hf 2.591"], "bond_angles_degrees": [96.3, 103.8, 156.2], "iao_charge": -0.76}]}, "band_edges_eV": {"HSE06": {"amorphous InGa₃Zn₂O₈": {"valence": 0.0, "conduction": 2.86}, "amorphous HfO₂": {"valence": 0.53, "conduction": 6.09}}, "HISS": {"amorphous InGa₃Zn₂O₈": {"valence": 0.0, "conduction": 3.81}, "amorphous HfO₂": {"valence": 0.58, "conduction": 6.93}}, "TASK": {"amorphous InGa₃Zn₂O₈": {"valence": 0.0, "conduction": 2.71}, "amorphous HfO₂": {"valence": 0.39, "conduction": 5.7}}, "r²SCAN": {"amorphous InGa₃Zn₂O₈": {"valence": 0.0, "conduction": 1.71}, "amorphous HfO₂": {"valence": 0.41, "conduction": 4.86}}}, "lowest held charges as the Fermi level rises through the gap of amorphous InGa₃Zn₂O₈": {"HSE06": ["+2", "0"], "HISS": ["+2", "0"], "TASK": ["+2", "0"]}, "charge_transition_levels": [{"charges": "+2/+1", "eV": {"HSE06": 1.56, "HISS": 2.15, "TASK": 0.38}, "against amorphous InGa₃Zn₂O₈": {"in the gap": ["HSE06", "HISS", "TASK"]}, "in_HSE06": {"both_charges_can_be_the_lowest": false, "note": "The two charges differ in their bonds, so the distortion and any relaxation energy include that rebonding, which may have a barrier.", "from the edges of amorphous InGa₃Zn₂O₈, eV": {"over_valence": 1.56, "under_conduction": 1.3}, "from the edges of amorphous HfO₂, eV": {"over_valence": 1.03, "under_conduction": 4.52}}}, {"charges": "+2/0", "eV": {"HSE06": 1.27, "HISS": 1.79, "TASK": 0.19}, "against amorphous InGa₃Zn₂O₈": {"in the gap": ["HSE06", "HISS", "TASK"]}, "in_HSE06": {"both_charges_can_be_the_lowest": true, "note": "The two charges differ in their bonds, so the distortion and any relaxation energy include that rebonding, which may have a barrier.", "from the edges of amorphous InGa₃Zn₂O₈, eV": {"over_valence": 1.27, "under_conduction": 1.59}, "from the edges of amorphous HfO₂, eV": {"over_valence": 0.74, "under_conduction": 4.82}}}, {"charges": "+1/0", "eV": {"HSE06": 0.97, "HISS": 1.43, "TASK": -0.01}, "against amorphous InGa₃Zn₂O₈": {"in the gap": ["HSE06", "HISS"], "under the valence edge": ["TASK"]}, "in_HSE06": {"both_charges_can_be_the_lowest": false, "mass_weighted_distortion_angstrom_root_u": 10.1, "note": "The two charges differ in their bonds, so the distortion and any relaxation energy include that rebonding, which may have a barrier.", "from the edges of amorphous InGa₃Zn₂O₈, eV": {"over_valence": 0.97, "under_conduction": 1.89}, "from the edges of amorphous HfO₂, eV": {"over_valence": 0.44, "under_conduction": 5.11}, "at the fixed atoms of charge +1": {"vertical_level_eV": 2.68, "relaxation_energy_eV": 1.7}, "eV in a cell of twice the area": 0.99}}], "U = E(q+1) + E(q−1) − 2E(q), in eV, by q": {"+1": {"HSE06": -0.59, "HISS": -0.72, "TASK": -0.39}}, "charge_states": [{"charge": "+2", "formation_energy_eV": {"HSE06": -2.54, "HISS": -3.57}, "in_HSE06": {"net_spin_moment_mu_B": 0, "atoms": [{"atom": "O214", "bonds_angstrom": {"O64": 1.461, "Hf171": 2.191, "Hf160": 2.271, "Hf159": 2.378}, "bond_angles_degrees": [71.3, 95.4, 102.2, 110.0, 112.6, 142.8], "iao_charge": -0.42, "iao_charge_in_the_clean_stack": -0.76}, {"atom": "O64", "bonds_angstrom": {"O214": 1.461, "Hf159": 2.358, "Hf173": 2.388, "Hf146": 2.648}, "bond_angles_degrees": [72.8, 88.3, 89.4, 104.8, 145.5, 170.9], "iao_charge": -0.47, "iao_charge_in_the_clean_stack": -0.82}, {"atom": "Hf180", "bonds_angstrom": {"O87": 2.068, "O199": 2.081, "O139": 2.1, "O239": 2.105, "O92": 2.144, "O246": 2.179}, "iao_charge": 1.61, "iao_charge_in_the_clean_stack": 1.6}, {"atom": "O109", "bonds_angstrom": {"Hf171": 1.925, "Zn60": 1.965, "Hf170": 2.105}, "bond_angles_degrees": [95.3, 130.4, 132.1], "iao_charge": -0.88, "iao_charge_in_the_clean_stack": -0.94}, {"atom": "Hf147", "bonds_angstrom": {"O91": 1.94, "O63": 1.964, "O242": 2.032, "O89": 2.113, "O259": 2.153}, "iao_charge": 1.54, "iao_charge_in_the_clean_stack": 1.51}, {"atom": "Hf154", "bonds_angstrom": {"O241": 2.004, "O120": 2.072, "O205": 2.095, "O140": 2.113, "O200": 2.137, "O71": 2.143}, "iao_charge": 1.55, "iao_charge_in_the_clean_stack": 1.57}, {"atom": "O217", "bonds_angstrom": {"Hf175": 2.064, "Hf159": 2.078, "Hf160": 2.408}, "bond_angles_degrees": [116.0, 119.4, 124.4], "iao_charge": -0.82, "iao_charge_in_the_clean_stack": -0.81}], "new_bonds_angstrom": {"O64–Hf173": 2.39, "O64–O214": 1.46}, "broken_bonds_angstrom": {"O64–Hf180": 3.24, "O109–Hf147": 3.14, "Hf154–O217": 2.96}, "largest_move_of_a_host_atom_angstrom": {"within 5 Å": 0.92, "beyond": 0.28}, "included_correction_for_periodic_images_eV": 0.18, "near_atoms_angstrom": {"O214": [0.58, -0.1, -0.18], "O64": [2.03, -0.1, -0.41], "Hf171": [-0.56, -0.72, -1.95], "Hf160": [0.63, 1.43, 1.5], "O241": [-1.18, 0.42, 1.93], "O217": [1.49, -0.75, 2.09], "Hf159": [1.48, -2.17, 0.58], "O136": [0.86, 0.77, -2.57], "O232": [-1.05, 2.55, 0.65], "O140": [-0.5, -2.57, 1.16], "O129": [0.48, -2.52, -1.3], "O243": [1.36, 2.78, 0.04], "O190": [-2.17, -1.94, -1.07], "Hf154": [-1.32, -1.41, 2.72], "O109": [-1.9, 0.42, -2.72], "O255": [-3.33, 0.31, -0.35], "Hf173": [2.43, 1.85, -1.73], "O246": [2.55, 1.86, 2.17], "O242": [-1.57, 2.88, -2.11], "O120": [-3.09, -1.73, 1.69], "Hf170": [-3.25, 1.76, -1.8], "O139": [3.77, 2.03, -0.2], "O89": [1.0, 3.54, -2.35], "O205": [0.17, -1.69, 4.17], "Hf146": [4.04, -1.3, -1.63], "Hf175": [2.3, -1.04, 3.97], "Hf180": [4.42, 0.97, 1.49], "Hf147": [-0.43, 2.97, -3.8], "O200": [-2.76, -0.51, 4.02], "O239": [4.97, -0.5, 0.1], "O71": [-1.8, -3.39, 3.4], "O199": [4.12, -0.23, 3.17], "O87": [-4.66, 0.69, 2.21], "Zn60": [-2.85, 0.37, -4.44], "O63": [0.76, 2.01, -5.02], "O259": [-2.07, 2.21, -4.97], "O92": [4.84, 3.03, 1.93], "O91": [-0.89, 4.7, -4.56]}}}, {"charge": "+1", "formation_energy_eV": {"HSE06": -0.97, "HISS": -1.43}, "in_HSE06": {"net_spin_moment_mu_B": 1, "atoms": [{"atom": "O214", "bonds_angstrom": {"Hf171": 2.052, "Hf160": 2.164, "Hf159": 2.369}, "bond_angles_degrees": [101.0, 107.1, 151.9], "iao_charge": -0.65, "iao_charge_in_the_clean_stack": -0.76}, {"atom": "O64", "bonds_angstrom": {"Hf146": 2.229, "Hf159": 2.257, "Hf173": 2.394}, "bond_angles_degrees": [94.8, 97.6, 154.3], "iao_charge": -0.65, "iao_charge_in_the_clean_stack": -0.82}, {"atom": "Hf180", "bonds_angstrom": {"O87": 2.078, "O199": 2.087, "O139": 2.092, "O239": 2.097, "O92": 2.162, "O246": 2.171}, "iao_charge": 1.6, "iao_charge_in_the_clean_stack": 1.6}, {"atom": "O109", "bonds_angstrom": {"Hf171": 1.939, "Zn60": 1.954, "Hf170": 2.105}, "bond_angles_degrees": [95.5, 126.7, 133.6], "iao_charge": -0.9, "iao_charge_in_the_clean_stack": -0.94}, {"atom": "Hf147", "bonds_angstrom": {"O91": 1.941, "O63": 1.967, "O242": 2.024, "O89": 2.1, "O259": 2.165}, "iao_charge": 1.54, "iao_charge_in_the_clean_stack": 1.51}], "new_bonds_angstrom": {"O64–Hf173": 2.39, "O89–Hf174": 2.76}, "broken_bonds_angstrom": {"O64–Hf180": 2.94, "O109–Hf147": 3.09}, "largest_move_of_a_host_atom_angstrom": {"within 5 Å": 0.55, "beyond": 0.24}, "hirshfeld_spins": {"O64": 0.5, "O214": 0.4}, "hyperfine_couplings_MHz": [{"atom": "O64", "isotope": "O-17", "isotropic": -69.1, "principal_values": [-242.0, 17.2, 17.4]}, {"atom": "O214", "isotope": "O-17", "isotropic": -62.1, "principal_values": [-199.9, 5.9, 7.6]}, {"atom": "O239", "isotope": "O-17", "isotropic": -8.2, "principal_values": [-21.9, -1.5, -1.3]}, {"atom": "Hf171", "isotope": "Hf-177", "isotropic": -7.8, "principal_values": [-8.7, -8.4, -6.3]}], "localised_orbitals": [{"eV": 2.39, "spin": "down", "filling": 0.0, "share_on_the_near_atoms": 0.87, "largest_shares": {"O64": 0.44, "O214": 0.35}}], "included_correction_for_periodic_images_eV": 0.04, "near_atoms_angstrom": {"O214": [0.25, -0.11, -0.07], "Hf171": [-0.57, -0.71, -1.86], "Hf160": [0.61, 1.37, 1.46], "O64": [2.44, -0.23, -0.37], "O241": [-1.26, 0.54, 2.13], "Hf159": [1.47, -2.05, 0.53], "O217": [1.38, -0.68, 2.13], "O136": [0.94, 0.69, -2.5], "O140": [-0.5, -2.55, 1.15], "O232": [-1.06, 2.57, 0.66], "O129": [0.49, -2.51, -1.31], "O243": [1.37, 2.74, 0.02], "O190": [-2.19, -1.97, -1.1], "O255": [-3.27, 0.31, -0.35], "Hf154": [-1.3, -1.39, 2.7], "O109": [-1.85, 0.45, -2.74], "Hf173": [2.48, 1.76, -1.7], "O246": [2.54, 1.86, 2.14], "O242": [-1.55, 2.9, -2.12], "Hf170": [-3.22, 1.75, -1.8], "O139": [3.84, 2.08, -0.2], "O89": [1.02, 3.54, -2.37], "Hf146": [3.99, -1.29, -1.58], "Hf180": [4.4, 0.96, 1.47], "Hf147": [-0.42, 2.99, -3.79], "O239": [5.07, -0.49, 0.11], "O199": [4.09, -0.26, 3.13], "O87": [-4.68, 0.72, 2.24], "Zn60": [-2.81, 0.37, -4.44], "O63": [0.75, 1.98, -5.01], "O259": [-2.06, 2.22, -4.98], "O92": [4.82, 3.03, 1.95], "O91": [-0.88, 4.71, -4.57]}}, "change of HSE06's formation energy in a cell of twice the area, eV": -0.01}, {"charge": "0", "formation_energy_eV": {"HSE06": 0.0, "HISS": 0.0, "r²SCAN": 0.0}, "in_HSE06": {"net_spin_moment_mu_B": 0, "atoms": [{"atom": "O214", "bonds_angstrom": {"Hf171": 1.939, "Hf160": 2.063, "Hf159": 2.592}, "bond_angles_degrees": [96.2, 103.8, 156.2], "iao_charge": -0.76, "iao_charge_in_the_clean_stack": -0.76}], "largest_move_of_a_host_atom_angstrom": {"within 5 Å": 0.0, "beyond": 0.01}, "included_correction_for_periodic_images_eV": 0.0, "near_atoms_angstrom": {"O214": [0.0, 0.0, 0.0], "Hf171": [-0.58, -0.64, -1.74], "Hf160": [0.51, 1.4, 1.42], "O217": [1.11, -0.68, 2.2], "Hf159": [1.53, -2.02, 0.54], "O136": [1.15, 0.49, -2.37], "O241": [-1.38, 0.69, 2.28], "O129": [0.56, -2.41, -1.29], "O64": [2.78, -0.39, 0.03], "O140": [-0.5, -2.58, 1.1], "O232": [-1.1, 2.68, 0.67], "O243": [1.34, 2.78, -0.01], "O255": [-3.06, 0.29, -0.39], "O190": [-2.16, -1.98, -1.18], "Hf154": [-1.2, -1.33, 2.62], "O109": [-1.62, 0.7, -2.83], "Hf173": [2.45, 1.89, -1.78]}}, "change of HSE06's formation energy in a cell of twice the area, eV": 0.0}], "charges_tried_and_not_held": {"r²SCAN": {"+1": "a hole lay in the stack's own filled states, wholly or in part"}}, "agreement_of_the_functionals": {"formation_energies_of_one_sign": "2 of 2"}, "run_times": ["r²SCAN relaxation in our DFT code (260 atoms): 227 s on 16 vCPUs (AMD EPYC).", "search of the defect's forms with the learned potential PET-MAD, 2 runs (260 atoms): 209 to 220 s each on 16 vCPUs (AMD EPYC, Intel Xeon).", "r²SCAN single point with a search for lower states in our DFT code (260 atoms): 201 s on 32 vCPUs (AMD EPYC).", "r²SCAN rough single points on the proposed forms in our DFT code, 2 runs (260 atoms): 220 to 274 s each on 16 vCPUs (AMD EPYC 9755, Intel Xeon 6975P-C).", "r²SCAN relaxation in our DFT code, 6 runs (260 atoms): 14 to 29 s each on one H100.", "relaxations with a learned potential, and not DFT, 2 runs (260 atoms): 8 to 15 s each on one shared H100.", "r²SCAN single point with a search for lower states in our DFT code (260 atoms): 19 s on one H100.", "HSE06 relaxation in our DFT code (260 atoms): 405 s on 32 vCPUs (AMD EPYC).", "HSE06 single point with a search for lower states in our DFT code (260 atoms): 1,134 s on 32 vCPUs (AMD EPYC).", "HSE06 relaxation in our DFT code, 6 runs (260 to 520 atoms): 22 to 243 s each on one H100.", "HSE06 single point with a search for lower states in our DFT code, 4 runs (260 atoms): 61 to 94 s each on one H100.", "HISS single point with a search for lower states in our DFT code, 3 runs (260 atoms): 80 to 88 s each on one H100.", "HISS single point with a search for lower states in our DFT code (260 atoms): 1,857 s on 32 vCPUs (Intel Xeon).", "TASK single point with a search for lower states in our DFT code, 3 runs (260 atoms): 18 to 21 s each on one H100.", "TASK single point with a search for lower states in our DFT code (260 atoms): 219 s on 32 vCPUs (AMD EPYC).", "HSE06 relaxation in our DFT code (520 atoms): 54 s on one H200."]}